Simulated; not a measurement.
{"formula": "ZnAl2Se4", "space_group": "I-42m", "property": "electric field gradients and quadrupole couplings", "method": {"name": "r²SCAN", "program": "dft", "known_error": "In our tests on 74 crystals, 83 quadrupole couplings of various elements lay typically 10% from the measured ones, and within 25% four times in five, though small ones can be far off."}, "notes": ["The gradients are for atoms at rest. Vzz is the tensor's principal value of largest size. A coupling is the size of eQVzz/h, for the isotope's tabulated quadrupole moment Q (Stone, IAEA, INDC(NDS)-0833, 2021).", "The remaining notes are on the crystal's structure and ground state.", "The gap in r²SCAN is typically 20 to 30% too narrow, by our tests."], "caution": "The crystal's structure or ground state is in some doubt; see the notes after the results.", "structure": {"cell": {"a": 5.453, "c": 11.308}, "sites": [["Zn", "2a", 0, 0, 0], ["Al", "4d", 0, 0.5, 0.25], ["Se", "8i", 0.2369, 0.2369, 0.3775]], "relaxed_in": "r²SCAN", "starting_structure": "a calculated one from the Alexandria database"}, "values": {"sites": {"Zn": {"Vzz_1e21_V_per_m2": -1.19, "asymmetry": 0.0, "isotope": "67Zn", "quadrupole_coupling_size_MHz": 3.51, "highest_NQR_line_MHz": 1.05}, "Al": {"Vzz_1e21_V_per_m2": 0.21, "asymmetry": 0.0, "Vzz_axis": "along c", "isotope": "27Al", "quadrupole_coupling_size_MHz": 0.748, "highest_NQR_line_MHz": 0.224}, "Se": {"Vzz_1e21_V_per_m2": -16.9, "asymmetry": 0.3}}}, "ground_state": {"method": "r²SCAN", "program": "dft", "energy_above_hull_meV_per_atom": 9, "magnetic_order": "none"}, "notes_on_the_results": {"notes": ["By Löwdin's projections, Al's p orbital along the axis of Vzz holds 0.54 electrons, and the two across it 0.55 each on average. These counts move charge from anions to cations, so they compare only between sites with like neighbours, and to about 0.03 electron. In our tests an imbalance of under 0.2 electron followed the gradient poorly.", "The remaining notes are on the crystal's structure and ground state.", "The crystal lies 9 meV per atom above another structure of this formula, a measured one (COD 1537366) in space group I-4."]}, "run_times": {"this_property": ["r²SCAN single point with electric field gradients (7 atoms, 245 k-points): 8 s on 4 vCPUs (AMD EPYC).", "r²SCAN single point (7 atoms, 245 k-points): 11 s on 4 vCPUs (AMD EPYC).", "Together these used 76 vCPU-seconds."]}}